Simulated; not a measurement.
{"formula": "TbPO4", "space_group": "I4_1/amd", "property": "the optical frequencies, with the atoms that move in each", "method": {"name": "lattice dynamics at Γ, starting from the crystal as relaxed in vdW-DF-cx", "program": "VASP 6.6.1", "run_in": "vdW-DF-cx", "as_run": ["VASP calculated the vibrations at Γ from displacements in vdW-DF-cx, for the relaxed crystal."], "in_general": "The harmonic frequencies at the zone centre of the primitive cell are calculated in the ground state's own method and magnetic order, for a metal or an insulator. They leave out the longitudinal shift, anharmonicity and the rest of the zone, so they can't show that a crystal is stable. Against 15 or more crystals' measurements, r²SCAN's and HSE06's highest frequency was typically 2 or 3% off, more if soft. Our DFT code gives the force constants, or VASP the forces on displaced atoms, from which our own scripts take them. The scripts impose the crystal's symmetry and the acoustic sum rule, and find the modes.", "caveats": ["Our PAW files hold the 4f electrons of Tb in the core, as those of a trivalent ion, so its 4f moments and levels are left out unless a method treats that shell by name."]}, "notes": ["VASP calculated the vibrations at Γ from displacements in vdW-DF-cx, for the relaxed crystal."], "structure": {"origin_choice": 2, "cell": {"a": 6.919, "c": 6.047}, "sites": [["Tb", "4a", 0, 0.75, 0.125], ["P", "4b", 0, 0.25, 0.375], ["O", "16h", 0, 0.0746, 0.2152]], "relaxed_in": "vdW-DF-cx", "starting_structure": "a measured one from the Crystallography Open Database"}, "values": {"lowest_optical_vibration_at_Γ_in_cm⁻¹": 101, "highest_vibration_at_Γ_without_the_longitudinal_shift_in_cm⁻¹": 1031}, "notes_on_the_results": {"notes": ["Optical vibrations at Γ in cm⁻¹, each with the element that has the largest share of its kinetic energy: 101 (100% O), 128 (×2, 66% Tb), 142 (92% Tb), 179 (×2, 66% O), 197 (×2, 51% O), 218 (100% O), 269 (54% O), 296 (×2, 73% O), 297 (65% O), 309 (100% O), 328 (×2, 94% O), 393 (100% O), 468 (100% O), 493 (×2, 71% O), 537 (100% O), 548 (×2, 78% O), 606 (65% O), 626 (70% O), 954 (100% O), 964 (×2, 59% O), 967 (100% O), 990 (×2, 59% O), 1030 (56% O), 1031 (60% O). In a polar crystal these are the transverse frequencies.", "Each element's frequency in cm⁻¹, if one of its atoms moved in every primitive cell, all in step, with the other atoms held, as a root mean square over sites and directions: Tb 157, P 712 and O 577. The root mean square of all the frequencies at Γ, with the three acoustic ones as zero, is 558 cm⁻¹."]}, "run_times": {"this_calculation": ["VASP, vdW-DF-cx forces in one displaced cell for Γ phonons, 8 runs (12 atoms, 4×4×4 k-mesh): 47 s to 1.8 min each on 16 vCPUs, summing to 9.7 min."]}}